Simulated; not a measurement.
{"material": "amorphous SiO₂/largely crystalline HfO₂ with an oxide layer of 75% Ti and 25% Tb", "family": "dipole layers between amorphous silica and largely crystalline hafnia", "design": {"dopant": "Tb", "codopant": "Ti", "share": 75}, "added_cations_1e14_per_cm2": {"Tb": 1.81, "Ti": 5.44}, "method": "Learned potentials made this structure. NEP89 quenched the two films, and PET-MAD relaxed them, and then, with every mass set to 25 u, melted the middle of the stack at 5000 K, held it at 3200 K for 4.5 ps, cooled it to 1400 K in 9 ps and then to 100 K, and relaxed it. r²SCAN in our DFT code at 500 eV (PAW, Γ point, dipole correction) then relaxed it for up to 12 steps, towards 0.12 eV/Å. Atoms tagged 0 stayed where the potentials put them, and those tagged 2 moved as one body. The undoped stacks' and crystalline oxides' values were calculated beforehand in our DFT code, with the same PAW files. A threshold shift is the vacuum step of a blank, which is the same stack with a layer of HfO₂, less this stack's. The learned potential is poor for open 4f shells, so it melted Y in place of Tb, and only the DFT relaxation tells the two apart. There Tb is trivalent, with its 4f electrons held in the core, so their levels are left out of the gap.", "check_against_measurements": "This method missed its check: for six elements, differences between mean shifts were 0.32 V off, where 0.25 was allowed and predicting no change gives 0.44. That supports a large change's direction, and not its size. The other quantities are unchecked. No measured shift was compared for Tb. Measured with Ti alone, in other stacks: about +0.25 V for 1 nm of its oxide (Maeng et al., Applied Physics Letters 96, 082905, 2010).", "limits": "There is no silicon channel, gate metal or fixed charge, and the layer was put at the interface by hand. The potentials have no explicit long-range electrostatics. PET-MAD's energies favour large dipoles more than r²SCAN's do, so it probably exaggerates differences between layers. The slab's free faces can set its gap. The melt's height is fixed by an assumed volume for each oxide, which the added thickness mostly repeats.", "note": "This is one small glass. Its step scatters from glass to glass by 0.6 to 1.2 V, depending on the layer, so only the mean of many is a prediction. A state's shares are as our DFT code divides it among the atoms, and another division would give other shares.", "caution": "Some of these results are doubtful; see the notes after them.", "zero_of_the_shifts": "The blank only adds HfO₂ to HfO₂, which should shift nothing, yet its vacuum step lies 0.26 ± 0.05 V from that of the stack with no layer, for an unknown cause. So the zero of these shifts is unsure by about that much, and those from the blank were mostly more negative than the measured ones. This layer's mean shift is negative from the blank and positive from the stack with no layer, so the calculation doesn't show which way it moves a threshold.", "threshold_shift_of_all_cells_V": {"mean": -0.127, "standard_error": 0.06, "cells": 128, "mean_from_the_stack_with_no_layer": 0.138}, "r2SCAN": {"vacuum_step_hafnia_less_silica_eV": -1.973, "slab_gap_eV": 3.357, "highest_filled_state_shares": {"Si": 0.02, "O": 0.95, "Hf": 0.02, "Ti": 0.01, "Tb": 0.0}, "lowest_empty_state_shares": {"Si": 0.02, "O": 0.21, "Hf": 0.01, "Ti": 0.77, "Tb": 0.0}, "threshold_shift_V": 0.447, "largest_force_left_eV_per_angstrom": 0.09, "dopants": {"Tb": {"effective_coordination_number": 4.36, "oxygen_bond_angstrom": 2.213, "share_of_its_oxygens_on_Si": 0.2, "share_of_its_oxygens_on_Hf": 0.7}, "Ti": {"effective_coordination_number": 4.5, "oxygen_bond_angstrom": 1.88, "share_of_its_oxygens_on_Si": 0.29, "share_of_its_oxygens_on_Hf": 0.71}}, "Si_O_Si_bridges": 43, "oxygens_on_one_Si": 10, "O_O_bonds": 0}, "structure_from_the_learned_potentials": {"cell_angstrom": [10.5, 10.5, 29.0], "elements": "Si Si O O Si O Si O Si Si O O O O O O Si O O Si O O Si O O O O O Si O O O O Si O O Si Si O O Si O Si Si O O Si Si O O O O O O Si O O O O O O O Si O O Si O Si Si O O Si O O O Hf Hf O Hf Hf O Hf Hf O O O O O O Hf O O O O O O O O O Hf Hf O O O Hf Hf O O O Hf O O O O Hf O Hf O O Hf Hf O Hf Hf Hf Hf O O O O O Hf O Hf O O O O O Hf O O O Hf Ti Tb O O O Ti Ti Ti O O O O O Ti O O Tb O O O O Ti O", "tags": "10101111000111100010000110110000000110011110001110101001110001100001000111221222111212212211122122212112111212222121112212112121112222112121112211111111111111111111111", "positions_angstrom": [[10.077, 4.838, 11.657], [3.743, 7.962, 6.17], [8.644, 5.693, 11.56], [6.683, 7.696, 8.065], [9.348, 3.37, 14.411], [1.185, 7.61, 9.593], [5.85, 8.242, 11.196], [2.709, 5.603, 9.208], [7.82, 4.75, 7.222], [2.595, 2.684, 7.499], [5.491, 1.182, 6.336], [2.477, 0.21, 11.074], [3.634, 5.53, 12.305], [3.744, 1.011, 13.239], [5.96, 9.566, 10.267], [7.615, 5.301, 8.741], [2.109, 6.927, 8.479], [10.08, 1.79, 8.335], [6.053, 6.835, 10.413], [6.416, 6.373, 8.949], [4.412, 10.348, 8.298], [3.906, 3.559, 7.818], [4.159, 0.345, 6.762], [7.129, 8.075, 12.189], [4.419, 8.101, 11.942], [9.396, 4.462, 7.059], [5.1, 3.374, 12.851], [4.705, 1.255, 10.725], [6.806, 7.455, 6.453], [1.114, 6.364, 7.347], [6.284, 1.548, 8.832], [2.072, 2.208, 8.935], [2.573, 7.153, 5.317], [4.028, 4.717, 8.939], [5.128, 5.672, 8.286], [0.031, 3.918, 10.309], [10.271, 8.403, 9.492], [6.64, 1.864, 7.267], [7.368, 5.939, 6.197], [0.6, 6.079, 12.084], [0.898, 10.488, 11.02], [9.817, 3.862, 12.939], [8.515, 7.288, 11.911], [9.496, 8.738, 6.525], [3.752, 9.564, 5.869], [1.523, 3.654, 6.826], [3.433, 1.351, 11.704], [0.488, 2.425, 9.605], [4.647, 4.184, 10.316], [0.493, 5.216, 5.13], [5.034, 6.92, 14.175], [6.892, 3.44, 6.99], [2.865, 2.909, 11.665], [9.544, 8.254, 8.086], [1.056, 6.641, 5.755], [9.237, 8.004, 10.647], [0.262, 9.918, 9.653], [0.294, 1.5, 10.948], [3.296, 7.754, 7.734], [2.926, 1.389, 6.608], [8.011, 1.134, 6.869], [9.303, 7.624, 13.334], [4.068, 4.042, 11.819], [10.473, 7.84, 5.572], [5.292, 7.533, 5.837], [9.605, 1.288, 6.841], [10.063, 10.273, 6.46], [5.343, 0.402, 9.532], [0.107, 3.94, 6.122], [7.954, 8.522, 5.982], [10.096, 2.412, 5.733], [3.936, 6.956, 13.025], [5.537, 3.141, 17.788], [6.298, 8.847, 20.074], [2.036, 3.944, 22.054], [8.756, 0.443, 23.435], [4.416, 2.44, 14.47], [4.754, 7.449, 21.86], [3.509, 0.445, 23.445], [6.17, 2.195, 22.335], [3.577, 9.197, 19.85], [3.952, 0.66, 19.942], [1.897, 4.015, 19.294], [10.006, 3.947, 21.849], [3.267, 2.59, 19.788], [10.005, 0.446, 21.853], [4.805, 2.198, 23.811], [8.654, 1.577, 19.453], [4.755, 0.449, 21.857], [0.922, 5.695, 22.335], [9.893, 4.358, 18.239], [2.941, 5.901, 16.243], [7.294, 3.717, 19.365], [10.004, 7.446, 21.85], [2.035, 7.447, 22.055], [5.691, 0.973, 15.431], [10.053, 2.198, 23.809], [7.613, 9.196, 23.859], [7.612, 5.691, 23.864], [7.482, 8.485, 18.353], [6.17, 9.195, 22.337], [0.57, 2.43, 20.184], [0.406, 5.856, 15.807], [2.362, 2.196, 23.87], [10.459, 7.53, 19.605], [10.313, 0.354, 19.65], [2.798, 3.597, 14.694], [2.363, 9.196, 23.87], [0.877, 9.219, 20.31], [3.507, 7.445, 23.447], [7.284, 0.445, 22.044], [4.755, 3.953, 21.86], [2.035, 0.445, 22.057], [5.595, 7.635, 17.897], [0.922, 2.195, 22.339], [8.758, 6.793, 18.771], [9.172, 5.784, 16.943], [5.85, 5.802, 20.266], [10.054, 9.192, 23.81], [8.759, 7.442, 23.436], [9.152, 3.536, 19.846], [7.612, 2.193, 23.858], [6.813, 1.557, 18.455], [4.735, 7.573, 19.72], [0.921, 9.194, 22.338], [1.839, 7.586, 16.14], [7.285, 3.945, 22.045], [3.537, 5.221, 19.215], [4.83, 0.517, 18.162], [7.244, 10.267, 17.434], [7.282, 7.443, 22.051], [3.507, 3.945, 23.446], [10.054, 5.693, 23.806], [8.758, 3.943, 23.434], [0.814, 5.652, 20.19], [3.45, 8.857, 16.303], [4.804, 5.696, 23.821], [9.546, 0.008, 15.767], [2.362, 5.696, 23.866], [5.146, 3.988, 19.651], [7.807, 2.226, 16.822], [5.501, 4.099, 15.359], [4.806, 9.198, 23.816], [6.168, 5.693, 22.342], [7.772, 0.742, 15.462], [0.941, 1.218, 16.193], [5.726, 1.916, 20.221], [0.214, 3.065, 15.263], [7.071, 5.497, 17.063], [9.084, 8.801, 15.005], [4.375, 10.479, 16.418], [6.832, 3.819, 16.468], [0.544, 8.507, 14.848], [2.49, 7.423, 13.688], [9.115, 9.254, 19.268], [0.904, 7.588, 17.867], [0.966, 0.573, 18.135], [0.762, 7.729, 13.022], [8.523, 4.436, 15.366], [8.526, 7.772, 16.397], [5.101, 6.307, 16.124], [7.577, 9.665, 14.53], [1.852, 3.488, 17.377], [8.394, 2.04, 14.296], [0.646, 9.345, 12.171], [1.724, 4.421, 15.83], [3.139, 1.117, 15.922]]}, "structure_after_r2SCAN": {"cell_angstrom": [10.5, 10.5, 29.0], "elements": "Si Si O O Si O Si O Si Si O O O O O O Si O O Si O O Si O O O O O Si O O O O Si O O Si Si O O Si O Si Si O O Si Si O O O O O O Si O O O O O O O Si O O Si O Si Si O O Si O O O Hf Hf O Hf Hf O Hf Hf O O O O O O Hf O O O O O O O O O Hf Hf O O O Hf Hf O O O Hf O O O O Hf O Hf O O Hf Hf O Hf Hf Hf Hf O O O O O Hf O Hf O O O O O Hf O O O Hf Ti Tb O O O Ti Ti Ti O O O O O Ti O O Tb O O O O Ti O", "tags": "10101111000111100010000110110000000110011110001110101001110001100001000111221222111212212211122122212112111212222121112212112121112222112121112211111111111111111111111", "positions_angstrom": [[10.211, 4.823, 11.604], [3.743, 7.962, 6.17], [8.775, 5.667, 11.568], [6.683, 7.696, 8.065], [9.651, 3.25, 14.327], [1.213, 7.632, 9.592], [5.963, 8.224, 11.204], [2.716, 5.608, 9.218], [7.82, 4.75, 7.222], [2.595, 2.684, 7.499], [5.491, 1.182, 6.336], [2.531, 0.186, 11.036], [3.8, 5.433, 12.315], [3.854, 0.898, 13.227], [6.035, 9.53, 10.244], [7.615, 5.301, 8.741], [2.109, 6.927, 8.479], [10.08, 1.79, 8.335], [6.121, 6.807, 10.433], [6.416, 6.373, 8.949], [4.412, 10.348, 8.298], [3.906, 3.559, 7.818], [4.159, 0.345, 6.762], [7.251, 8.045, 12.19], [4.546, 8.065, 11.974], [9.396, 4.462, 7.059], [5.271, 3.246, 12.779], [4.776, 1.19, 10.737], [6.806, 7.455, 6.453], [1.114, 6.364, 7.347], [6.284, 1.548, 8.832], [2.072, 2.208, 8.935], [2.573, 7.153, 5.317], [4.028, 4.717, 8.939], [5.128, 5.672, 8.286], [0.09, 3.907, 10.251], [10.299, 8.416, 9.474], [6.64, 1.864, 7.267], [7.368, 5.939, 6.197], [0.756, 6.066, 11.989], [0.952, 10.476, 11.006], [10.06, 3.836, 12.884], [8.636, 7.26, 11.91], [9.496, 8.738, 6.525], [3.752, 9.564, 5.869], [1.523, 3.654, 6.826], [3.505, 1.283, 11.706], [0.508, 2.404, 9.593], [4.679, 4.129, 10.28], [0.493, 5.216, 5.13], [5.285, 6.763, 14.111], [6.892, 3.44, 6.99], [2.964, 2.843, 11.705], [9.544, 8.254, 8.086], [1.056, 6.641, 5.755], [9.29, 8.002, 10.637], [0.291, 9.928, 9.643], [0.343, 1.489, 10.951], [3.296, 7.754, 7.734], [2.926, 1.389, 6.608], [8.011, 1.134, 6.869], [9.501, 7.556, 13.3], [4.194, 3.945, 11.806], [10.473, 7.84, 5.572], [5.292, 7.533, 5.837], [9.605, 1.288, 6.841], [10.063, 10.273, 6.46], [5.386, 0.363, 9.519], [0.107, 3.94, 6.122], [7.954, 8.522, 5.982], [10.096, 2.412, 5.733], [4.14, 6.854, 13.014], [5.946, 2.875, 17.724], [6.782, 8.63, 20.021], [2.535, 3.693, 21.972], [9.254, 0.192, 23.354], [4.729, 2.256, 14.412], [5.253, 7.198, 21.778], [4.008, 0.194, 23.363], [6.668, 1.944, 22.253], [4.055, 8.96, 19.809], [4.446, 0.413, 19.865], [2.372, 3.751, 19.21], [10.505, 3.696, 21.767], [3.729, 2.322, 19.718], [10.504, 0.195, 21.771], [5.304, 1.948, 23.73], [9.134, 1.346, 19.332], [5.253, 0.198, 21.775], [1.421, 5.444, 22.253], [10.262, 4.14, 18.133], [3.26, 5.708, 16.159], [7.748, 3.464, 19.281], [10.502, 7.195, 21.768], [2.534, 7.196, 21.973], [6.048, 0.787, 15.325], [10.552, 1.947, 23.727], [8.112, 8.945, 23.777], [8.111, 5.44, 23.782], [7.942, 8.287, 18.262], [6.668, 8.944, 22.255], [1.04, 2.178, 20.1], [0.729, 5.687, 15.73], [2.861, 1.944, 23.789], [10.911, 7.298, 19.519], [10.783, 0.114, 19.559], [3.093, 3.369, 14.672], [2.862, 8.945, 23.788], [1.346, 8.975, 20.226], [4.006, 7.194, 23.365], [7.783, 0.194, 21.962], [5.254, 3.702, 21.778], [2.533, 0.194, 21.975], [6.036, 7.465, 17.824], [1.421, 1.944, 22.257], [9.19, 6.578, 18.697], [9.508, 5.57, 16.873], [6.309, 5.56, 20.184], [10.553, 8.94, 23.728], [9.257, 7.191, 23.354], [9.61, 3.297, 19.758], [8.11, 1.942, 23.776], [7.285, 1.33, 18.37], [5.231, 7.368, 19.657], [1.42, 8.944, 22.256], [2.182, 7.408, 16.012], [7.784, 3.694, 21.963], [4.009, 4.923, 19.06], [5.297, 0.256, 18.076], [7.712, 10.07, 17.349], [7.78, 7.192, 21.97], [4.006, 3.694, 23.364], [10.552, 5.442, 23.724], [9.256, 3.692, 23.352], [1.296, 5.397, 20.095], [3.843, 8.633, 16.197], [5.303, 5.445, 23.739], [9.899, -0.111, 15.647], [2.86, 5.445, 23.784], [5.616, 3.745, 19.573], [8.196, 2.051, 16.711], [5.792, 3.924, 15.319], [5.305, 8.947, 23.734], [6.666, 5.442, 22.261], [8.146, 0.616, 15.351], [1.348, 1.085, 16.077], [6.208, 1.659, 20.14], [0.514, 2.929, 15.164], [7.397, 5.276, 17.042], [9.382, 8.657, 14.981], [4.78, 10.261, 16.342], [7.152, 3.624, 16.4], [0.81, 8.352, 14.801], [2.692, 7.3, 13.686], [9.577, 9.022, 19.194], [1.34, 7.398, 17.788], [1.379, 0.335, 18.008], [0.966, 7.667, 12.951], [8.82, 4.292, 15.295], [8.857, 7.568, 16.354], [5.422, 6.139, 16.078], [7.892, 9.512, 14.477], [2.195, 3.246, 17.295], [8.708, 1.917, 14.163], [0.747, 9.323, 12.164], [2.043, 4.249, 15.779], [3.554, 0.928, 15.916]]}, "notes_on_the_results": {"known_limit": "Where our DFT code holds a lanthanide's 4f shell in the core, it uses pslibrary's PAW files with an added f projector. That projector was set by agreement with VASP, so a repeat in VASP isn't wholly independent. "}, "run_times": ["melt and quench of 2 cells with the learned potential PET-MAD, 64 runs (167 atoms): 2,082 to 5,155 s each on 4 vCPUs (AMD EPYC, Intel Xeon).", "r²SCAN relaxation in our DFT code, 128 runs (167 atoms): 120 to 1,335 s each on 16 vCPUs (AMD EPYC, Intel Xeon).", "HSE06 single point in our DFT code, 4 runs (167 atoms): 457 to 1,070 s each on 16 vCPUs (AMD EPYC, Intel Xeon)."]}